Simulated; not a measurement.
{"formula": "In4Ga2Bi3", "space_group": "P-1", "property": "relaxed structure and formation energy", "method": {"name": "r²SCAN+rVV10", "program": "dft"}, "notes": ["The values with spin–orbit coupling rest on a further run, with no atom moved. All the others leave it out.", "The hull is built from a list of measured and predicted phases of these elements, in the same method. Most of those were relaxed by a learned potential and then loosely by DFT, which in a few left the potential's cell as it was.", "Without spin–orbit coupling, which lowers free atoms of Tl, Pb, Bi and Po, the cohesive energy is too high.", "The states at the Fermi level are averaged over about 0.1 eV.", "A label such as In1 counts that element's sites, in the structure's order.", "The formation energy is relative to fcc In, α-Ga and rhombohedral Bi.", "Our list of phases has no other structure of this formula, so none was compared."], "structure": {"cell": {"a": 5.322, "b": 6.821, "c": 7.567, "alpha": 70.81, "beta": 70.34, "gamma": 90.07}, "sites": [["In", "2i", 0.2326, 0.3198, 0.542], ["In", "2i", 0.4483, 0.6724, 0.1053], ["Ga", "2i", 0.3553, 0.0125, 0.2973], ["Bi", "1a", 0, 0, 0], ["Bi", "2i", 0.1459, 0.7121, 0.7057]], "relaxed_in": "r²SCAN+rVV10", "before_relaxation": {"source": "a calculated one from the Alexandria database", "space_group": "P-1", "cell": {"a": 5.452, "b": 7.155, "c": 7.445, "alpha": 71.29, "beta": 68.67, "gamma": 88.68}, "sites": [["In", "2i", 0.2265, 0.3256, 0.5397], ["In", "2i", 0.455, 0.6766, 0.1067], ["Ga", "2i", 0.3519, 0.0173, 0.308], ["Bi", "1a", 0, 0, 0], ["Bi", "2i", 0.1402, 0.6999, 0.7246]]}}, "values": {"formation_energy_eV_per_atom": 0.09, "energy_above_hull_meV_per_atom": 116, "cohesive_energy_eV_per_atom": 2.61, "band_gap_eV": 0.0, "states_at_fermi_level_per_eV_per_atom": 0.36, "unenhanced_sommerfeld_coefficient_mJ_per_K2_per_mol_of_atoms": 0.85, "density_g_per_cm3": 8.4, "volume_Å3_per_atom": 26.93, "magnetic_order": "none", "formation_energy_with_spin_orbit_eV_per_atom": 0.096, "band_gap_with_spin_orbit_eV": 0.0, "states_at_fermi_level_with_spin_orbit_per_eV_per_atom": 0.36, "dimensions_of_bonding": 3, "is_polar": false, "nearest_neighbours_Å": {"Ga–Bi": 2.92, "In–Ga": 2.92, "In–Bi": 3.23}, "neighbours": {"In1": "3 Ga (1 at 3.16, 1 at 3.38 and 1 at 3.47 Å), 5 In at 3.20 to 3.72 Å and 4 Bi (2 at 3.23, 1 at 3.26 and 1 at 3.27 Å)", "In2": "2 Ga at 2.92 and 3.08 Å, 4 In (2 at 3.20, 1 at 3.63 and 1 at 3.72 Å) and 4 Bi at 3.38 to 3.66 Å", "Ga": "5 Bi at 2.92 to 3.43 Å and 5 In at 2.92 to 3.47 Å", "Bi1": "6 In (2 at 3.23, 2 at 3.38 and 2 at 3.39 Å), 2 Bi at 3.34 Å and 4 Ga (2 at 3.41 and 2 at 3.43 Å) [distorted cuboctahedron]", "Bi2": "3 Ga (1 at 2.92, 1 at 3.24 and 1 at 3.27 Å), 5 In at 3.23 to 3.66 Å and 1 Bi at 3.34 Å"}, "shortest_distances_of_other_pairs_Å": {"Ga–Ga": 3.83}, "lowest_mixture_of_other_formulas": [{"formula": "InBi", "space_group": "F-43m", "share_of_atoms": 0.667, "formation_energy_eV_per_atom": -0.04, "structure_is_from": "the Materials Project"}, {"formula": "Ga", "share_of_atoms": 0.222}, {"formula": "In", "share_of_atoms": 0.111}], "energy_above_that_mixture_meV_per_atom": 116}, "notes_on_the_results": {"notes": ["DFT reaches this structure both by itself and after a learned potential has taken the relaxation's first steps. No distortion of lower symmetry was looked for, except any that an order of spins or orbitals brings, so the crystal may be unstable against one.", "The InBi in the mixture lies 13 meV per atom below a measured form, which is in space group P4/nmm (COD 9008957).", "No moments survive from a start with parallel spins."], "on_the_method": {"known_error": "On compounds with a large volume per atom in our tests, it missed measured formation enthalpies by 0.06 eV per atom and volumes by 1.7% on average. Its competing phases and elements may have used any of our builds. Put on one zero, their energies agreed within 0.13 meV per atom in nine of ten, but about one magnetic run in fifty ended in another state."}}, "run_times": {"relaxation_and_ground_state": ["The learned potential PET-MAD, first guess at the structure, which DFT may not use (9 atoms): 22 s on 4 vCPUs (AMD EPYC).", "r²SCAN+rVV10 single point, 6 runs (9 atoms): from 6 s (160 k-points, light settings) to 13 s (160 k-points, spin-polarised, light settings) on 16 vCPUs (AMD EPYC), summing to 52 s.", "r²SCAN+rVV10 relaxation, 5 runs (9 atoms): from 13 s (72 k-points, 8 steps) to 45 s (384 k-points, 7 steps) on 16 vCPUs (AMD EPYC), summing to 2.8 min.", "r²SCAN+rVV10 single point with band energies (9 atoms, 200 k-points, bands at 474 k-points): 21 s on 16 vCPUs (AMD EPYC).", "r²SCAN+rVV10 single point with density of states (9 atoms, 96 k-points, 768-point k-mesh for the density of states): 9 s on 16 vCPUs (AMD EPYC).", "r²SCAN+rVV10+SOC single point with density of states (9 atoms, 96 k-points, 768-point k-mesh for the density of states): 70 s on 16 vCPUs (AMD EPYC).", "Together these used 86 vCPU-minutes."]}}